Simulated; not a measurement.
{"property": "capture of carriers at a defect's level", "host": "β-Si₃N₄", "formula": "Si3N4", "space_group": "P6_3/m", "defect": "Pt on a site of Si", "symbol": "Pt_Si", "level": "(-2/-3)", "series": ["Capture at the levels of Pt_Si in β-Si₃N₄", "Capture at the (-2/-3) level of Pt_Si in β-Si₃N₄, alone and with a neighbouring defect", "Capture at the (-2/-3) level of defects on a site of Si in β-Si₃N₄", "Capture at the (-2/-3) level of Pt on a cation's site, in several hosts"], "method": "Every value is calculated by DFT, and not measured, in our plane-wave PAW DFT code. Each is under its method's name: the screened hybrid HSE06; DD-r²SCAN, which is r²SCAN with a share of 1/ε∞ = 0.248 of unscreened exact exchange; the middle-range hybrid HISS; or plain r²SCAN, whose gap is too narrow. The cell has 168 sites, on r²SCAN's lattice, with one mean-value k-point and smooth cutoffs centred on 480 eV (HSE06 and HISS) and 570 eV (DD-r²SCAN and r²SCAN). Each charge's start came from a search of many sites, shapes and spins in r²SCAN and HSE06. HSE06 relaxed those starts. To find two states that a downhill path joins, one charge's structure is then given the other charge and relaxed. Each method relaxed both states at those spins, and followed each along the line through the minima, with closed shells kept unpolarised. Lower electronic states were searched for at both minima's structures, and not at the other points. The points take a looser SCF tolerance than the default, which moved a test's energy by under 0.2 meV. Where the carrier leaves its orbital on the defect, the difference of the two curves is extended as a straight line. Levels have Kumagai and Oba's correction (Phys. Rev. B 89, 195205), and count from that method's own band edges. The ions beyond the cell are added, as a second vibration that a point charge displaces, to the relaxation energies, Huang–Rhys factors, light, barriers and cross-sections. Cross-sections follow Alkauskas, Yan and Van de Walle (Phys. Rev. B 90, 075202), on each method's anharmonic curves. All take HSE06's electron–phonon coupling with the bands within 26 meV of the edge, uncorrected for the cell's charge, and a point charge's Sommerfeld factor at HSE06's harmonic mean mass. That analysis is by our own code. There is no spin–orbit coupling, dispersion term, vibrational entropy or narrowing of the gap by vibrations.", "lab_check": {"result": "This kind missed most of the marks that were set before it was compared with measurements. Only its levels passed. The figures are HSE06's, mostly for Si, Ge and GaN, and no gate oxide or silicon nitride was checked.", "levels": "Passed in HSE06 and DD-r²SCAN, and missed in the other two. 55 of 57 were found, and missed by 0.13 eV on average (10% of the gap), and by up to 0.67. DD-r²SCAN's missed by 0.13, HISS's by 0.18 and r²SCAN's by 0.28. Differences within a host missed by 0.14 eV, which is 90% of their mean size, though those over 0.2 eV had the right sign in 93% of pairs. The only three in oxides (Ga₂O₃ and ZnO) were all about 0.4 eV too shallow (34 to 71% of their depth). HSE06's gaps of GaN and AlN are 8% too narrow, and the other hybrids' 5 to 16% too wide. Oxides' gaps may be further off.", "relaxation_energies": "Missed. 20 were too large by 0.17 eV on average (53% of the measured mean), as an offset and not a factor, and the other hybrids' were larger still. In GaN about 0.07 eV of that comes from how the measured ones are defined. Changes within a host were good to 28%, and those over 0.1 eV had the right sign in 96% of pairs. Ten phonon energies were 37% too low, largely as they leave out the ions beyond the cell.", "light": "Missed. All 16 energies were too low, by 0.45 eV on average (17%; DD-r²SCAN's missed by 12% and HISS's by 11%) and by up to 1.3 in ZnO, though changes over 0.2 eV within a host all had the right sign. Ten widths in GaN were within 11% on average, but their order was unreliable.", "cross_sections": "Missed badly. 30 of 44 got a value. The 16 that release under three times their relaxation energy were off by a median factor of 10, and by up to 10⁵. The other 14 were off by a median factor of about 6,000, and by up to 10¹⁰ or more, nearly all too low, as were all 7 at attractive centres.", "barriers": "Missed. The cross-sections' own had a value for only 11, which missed by 0.02 eV on average, or as much as their size. Of the 16 classical barriers on the curves, 8 were under 0.1 eV, and the rest were 0.12 to 2.3 eV. So a high barrier or a small cross-section here doesn't show that the real capture is slow."}, "known_error": "A random sample, of 69 levels of 25 defects, was repeated in HSE06 in a cell about twice as large, at one k-point. In gaps over 2 eV the levels moved by 0.3% of the gap on average, the relaxation energies by 1.5% of their mean and the barriers by 5% of theirs. In narrower gaps those were 1.3%, 7% and 27%, the last mostly in a few cases. Cross-sections typically moved under twofold, but at worst by over 10⁵ (in Ge). By the later, fuller set of those repeats, about one in nine distances between the minima, and one in seven Huang–Rhys factors, moved by 10% or more. Searching 26 crossings in all coordinates changed their barriers by about 20% of their mean, and lowered 5 by over 0.1 eV. In a small cell, VASP's HSE06 repeated 172 sums of the two relaxation energies to 0.3% of their mean in the wider gaps, and to 0.5% in the narrower. In one more it ended in another electronic state, and was 55% higher. A barrier that rests on an extended curve is rough. Searching 47 defects again, with three times the random moves, found a state that was over 0.1 eV lower at 5 of their 154 stable charges (3%), all in oxides.", "definitions": "Q is the mass-weighted distance along the straight line from the higher charge's minimum (x = 0) to the lower's (x = 1). A charge's relaxation energy is its energy at the other's structure above its own minimum. Its phonon energy is from the cell's curvature along Q about that minimum, and its Huang–Rhys factor counts the phonons in its relaxation. A barrier on the curves is the least classical energy at which the two states meet, with the carrier at its band's edge. Tunnelling or a crossing off the line can make a real activation energy far lower, and a repulsive centre's field adds to it. Marcus's is (released − λ)²/4λ, for the mean relaxation energy λ, where the two are within twofold. A capture is inverted if it releases more than the final charge's relaxation energy. Light's energies are vertical ones, between the level and that band's edge. They're given where they lie in the gap and both charges keep the carrier on the defect, and don't show that it glows. A width is at half height, for a Gaussian. It takes one vibration along the line for all those in the cell, and so is narrower than they would give wherever soft and stiff ones both take part. A cross-section is for direct capture by many phonons alone, into one final structure, and is the coefficient over √(3kT/m), with the density-of-states mass. It leaves out capture through excited or hydrogen-like states, other vibrations, Auger capture and light, so a real one can be far larger. The carrier is taken to be in its band, though many oxides trap holes by themselves. A host's atom between the sites, with an empty site beside it, has sometimes just swung aside by about 1 Å, with its bonds whole. A small v is a vacancy.", "notes_with_values_in_HSE06_unless_they_name_another_method": ["Some of these results are doubtful; see the notes after them."], "band_gap_eV": {"HSE06": 5.77, "DD-r²SCAN": 6.95, "HISS": 6.62, "r²SCAN": 4.99}, "level_above_valence_band_eV": {"HSE06": 3.67, "DD-r²SCAN": 4.21, "HISS": 4.32, "r²SCAN": 3.0}, "distance_between_the_minima_u½Å": {"HSE06": 4.46, "DD-r²SCAN": 4.43, "HISS": 4.35, "r²SCAN": 4.72}, "longest_move_of_an_atom_Å": {"HSE06": 0.59, "DD-r²SCAN": 0.58, "HISS": 0.58, "r²SCAN": 0.61}, "part_of_each_relaxation_energy_from_ions_beyond_the_cell_eV": 0.21, "states": [{"charge": -2, "net_spin_μB": 0, "structure_in_HSE06": "One Pt lies 0.45 Å from a 4-fold site of Si, with 4 N at 1.92 to 2.34 Å and 1 Si at 2.44 Å.", "relaxation_energy_eV": {"HSE06": 1.12, "DD-r²SCAN": 1.24, "HISS": 1.32, "r²SCAN": 1.08}, "phonon_energy_meV": {"HSE06": 27, "DD-r²SCAN": 29, "HISS": 29, "r²SCAN": 27}, "Huang_Rhys_factor": {"HSE06": 35.0, "DD-r²SCAN": 38.0, "HISS": 40.0, "r²SCAN": 35.0}}, {"charge": -3, "net_spin_μB": 1, "structure_in_HSE06": "One Pt lies 0.55 Å from a 4-fold site of Si, with 4 N at 2.00 to 2.28 Å and 1 Si at 2.30 Å. Of the host's other atoms, these have drawn together: Si–N from 3.11 to 1.98 Å.", "relaxation_energy_eV": {"HSE06": 1.2, "DD-r²SCAN": 1.17, "HISS": 1.12, "r²SCAN": 1.22}, "phonon_energy_meV": {"HSE06": 39, "DD-r²SCAN": 38, "HISS": 38, "r²SCAN": 38}, "Huang_Rhys_factor": {"HSE06": 27.0, "DD-r²SCAN": 27.0, "HISS": 26.0, "r²SCAN": 28.0}}], "electron_capture": {"reaction": "Pt_Si(-2) + e⁻ → Pt_Si(-3)", "centre": "repulsive", "energy_released_eV": {"HSE06": 2.1, "DD-r²SCAN": 2.74, "HISS": 2.31, "r²SCAN": 1.99}, "Marcus's_barrier_eV": {"HSE06": 0.19, "DD-r²SCAN": 0.49, "HISS": 0.24, "r²SCAN": 0.15}, "emitted_light_eV": {"HSE06": 0.89, "DD-r²SCAN": 1.57, "HISS": 1.18, "r²SCAN": 0.76}, "its_width_at_0_K_eV": {"HSE06": 0.43, "DD-r²SCAN": 0.44, "HISS": 0.44, "r²SCAN": 0.43}, "absorbed_light_that_frees_the_carrier_eV": {"HSE06": 3.22, "DD-r²SCAN": 3.98, "HISS": 3.63, "r²SCAN": 3.07}, "doubts_on_the_cross_section": "With the coupling at Pt_Si(-2) instead, HSE06 gives 1e-24 cm². A point charge overstates the repulsion of so heavy or weakly screened a carrier.", "direct_multiphonon_cross_section_at_300_K_cm²": {"HSE06": 6.8e-23, "DD-r²SCAN": "under 1e-24", "HISS": 1.6e-24, "r²SCAN": 3.2e-22}, "in_HSE06": {"coupling_eV_per_u½Å": 0.011, "coupling_taken_at": "Pt_Si(-3)", "Sommerfeld_factor_at_300_K": 1.1e-05, "coefficient_at_300_K_cm³_per_s": 9.4e-16, "cross_section_cm²": {"150 K": 1.5e-24, "450 K": 5.1e-22}, "its_activation_energy_near_300_K_eV": 0.13}}, "hole_capture": {"reaction": "Pt_Si(-3) + h⁺ → Pt_Si(-2)", "centre": "attractive", "energy_released_eV": {"HSE06": 3.67, "DD-r²SCAN": 4.21, "HISS": 4.32, "r²SCAN": 3.0}, "barrier_on_the_curves_eV": {"HSE06": "over 2.5", "DD-r²SCAN": "over 2.5", "HISS": "over 2.5", "r²SCAN": "over 2.5"}, "Marcus's_barrier_eV": {"HSE06": 1.36, "DD-r²SCAN": 1.88, "HISS": 1.96, "r²SCAN": 0.74}, "emitted_light_eV": {"HSE06": 2.55, "DD-r²SCAN": 2.97, "HISS": 3.0, "r²SCAN": 1.92}, "its_width_at_0_K_eV": {"HSE06": 0.44, "DD-r²SCAN": 0.45, "HISS": 0.46, "r²SCAN": 0.43}, "absorbed_light_that_frees_the_carrier_eV": {"HSE06": 4.87, "DD-r²SCAN": 5.38, "HISS": 5.44, "r²SCAN": 4.22}, "doubts_on_the_cross_section": "In HSE06 the capture releases over three times its relaxation energy, where one vibration gives far too little, and other routes usually take over. An attractive centre often captures much faster through its hydrogen-like states.", "direct_multiphonon_cross_section_at_300_K_cm²": {"HSE06": "under 1e-24", "DD-r²SCAN": "under 1e-24", "HISS": "under 1e-24", "r²SCAN": 1.1e-21}, "in_HSE06": {"coupling_eV_per_u½Å": 0.037, "coupling_taken_at": "Pt_Si(-2)", "Sommerfeld_factor_at_300_K": 62.0}}, "agreement_between_methods": {"the_level_lies": {"in the gap's upper half": "HSE06, DD-r²SCAN, HISS and r²SCAN"}, "the_lower_barrier_on_the_curves_is": {"the electron's": "HSE06, DD-r²SCAN, HISS and r²SCAN"}, "the_electron's_capture_is": {"inverted": "HSE06, DD-r²SCAN, HISS and r²SCAN"}, "the_hole's_capture_is": {"inverted": "HSE06, DD-r²SCAN, HISS and r²SCAN"}, "range_of_λ_among_the_hybrids_as_percent_of_its_mean": 5}, "atoms_in_HSE06": {"orbital_that_takes_the_carrier": "By Löwdin's projections at x = 0.4 and one k-point, which can make like atoms differ, it has 50% on Pt1 (mostly d), 19% on N2 (mostly p), 8% on N1 (mostly p) and 6% on N3 (mostly p), and 1% on the half of the atoms that is furthest from the defect.", "bonds_and_near_distances_that_change_most_Å_from_-2_to_-3": ["Si2–N1 2.808 → 1.976", "Si2–N4 1.748 → 1.935", "N2–Pt1 1.991 → 2.158", "Si1–Pt1 2.443 → 2.303", "N1–Pt1 1.920 → 2.054", "Si1–N1 1.687 → 1.807"], "columns": "atom | place at x = 0, in Å from the defect's middle | move to x = 1, in Å | moments at x = 0 and 1, in μB | Bader charges likewise", "nearest_atoms": ["Pt1 | 0.00 0.00 0.00 | -0.02 -0.21 -0.02 | 0.00 0.58 | 0.53 0.10", "N1 | -1.21 -0.45 -1.42 | -0.34 0.47 0.06 | 0.00 0.02 | -2.04 -2.13", "N2 | 0.29 1.91 0.49 | -0.05 -0.02 -0.09 | 0.00 0.16 | -1.99 -2.10", "N3 | 1.88 -0.49 0.49 | 0.00 -0.10 0.00 | 0.00 0.03 | -2.08 -2.14", "Si1 | 0.03 0.07 -2.44 | -0.04 0.05 0.14 | 0.00 0.01 | 3.16 3.08", "Si2 | -3.38 1.28 -1.00 | 0.22 -0.14 -0.05 | 0.00 0.00 | 3.18 3.17", "N4 | -4.97 2.01 -1.00 | 0.06 -0.05 -0.01 | 0.00 0.00 | -2.40 -2.35"]}, "curves_in_HSE06": {"columns": "x | Q in u½Å | the cell's energy in eV above its own minimum, of Pt_Si(-2) | of Pt_Si(-3). Brackets mark a point that the curve leaves out, as one charge's electrons are changing their state there or before it, and a dash one that wasn't obtained.", "points": ["-1.04 | -4.64 | 2.627 | (4.295)", "-0.79 | -3.52 | 1.422 | 3.016", "-0.54 | -2.41 | 0.623 | 2.107", "-0.30 | -1.36 | 0.184 | 1.507", "0.00 | 0.00 | 0.000 | 0.995", "0.20 | 0.89 | 0.064 | 0.752", "0.40 | 1.78 | 0.224 | 0.534", "0.60 | 2.68 | 0.428 | 0.313", "0.80 | 3.57 | 0.640 | 0.104", "1.00 | 4.46 | 0.913 | 0.000", "1.25 | 5.58 | 1.625 | 0.299", "1.34 | 5.98 | 2.096 | 0.631", "1.47 | 6.57 | 3.118 | 1.459", "1.59 | 7.08 | 4.499 | 2.677"]}, "host_crystal": {"primitive_cell_Å": ["0.0000 0.0000 -2.9061", "3.8027 -6.5865 0.0000", "-7.6055 0.0000 0.0000"], "supercell_matrix": [[0, 2, 1], [0, 1, -1], [-4, -1, 0]], "nearest_image_Å": 13.2, "means_over_directions_in_r²SCAN": {"optical_permittivity": 4.02, "static_permittivity": 7.75, "mean_longitudinal_optical_phonon_meV": 130}, "masses_of_one_band_and_valley_in_HSE06": {"electron": {"density_of_states": 0.71, "harmonic_mean": 0.47}, "hole": {"density_of_states": 1.0, "harmonic_mean": 0.96}}}, "notes_on_the_results": {"notes_with_values_in_HSE06_unless_they_name_another_method": ["In the search for starts Pt_Si(-2) had another spin within 0.1 eV, so its spin is undecided.", "In r²SCAN the bound on the hole's barrier holds only on this straight line. Two parabolas with the mean relaxation energy would cross at under half that height, so a bent path may be far lower.", "In r²SCAN an atom moves by over 0.6 Å, so one straight vibration describes the change only roughly."]}, "run_times": ["HSE06 relaxation and search for lower electronic states in our DFT code, 3 runs (168 atoms): 20 to 35 s each on one H200.", "HSE06 in our DFT code: both charges' relaxations, the points of both curves, and the searches for lower electronic states (168 atoms): 149 s on one H200.", "HSE06 relaxation of the perfect supercell, and band edges in the primitive cell, in our DFT code (168 atoms): 27 s on one H200.", "HSE06 electron–phonon couplings with the band edges in our DFT code (168 atoms): 101 s on one H100.", "DD-r²SCAN in our DFT code: both charges' relaxations, the points of both curves, and the searches for lower electronic states (168 atoms): 315 s on one H200.", "DD-r²SCAN relaxation of the perfect supercell, and band edges in the primitive cell, in our DFT code (168 atoms): 15 s on one H200.", "HISS in our DFT code: both charges' relaxations, the points of both curves, and the searches for lower electronic states (168 atoms): 239 s on one H200.", "HISS relaxation of the perfect supercell, and band edges in the primitive cell, in our DFT code (168 atoms): 37 s on one H200.", "r²SCAN in our DFT code: both charges' relaxations, the points of both curves, and the searches for lower electronic states (168 atoms): 546 s on 32 vCPUs (AMD EPYC).", "r²SCAN relaxation of the perfect supercell, and band edges in the primitive cell, in our DFT code (168 atoms): 10 s on 32 vCPUs (AMD EPYC)."]}